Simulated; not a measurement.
{"what": "Modifying a surface, as before an etch: OH replaced by Cl, on hydroxylated bixbyite In₂O₃(111), with 3.4 bridging OH per nm²", "coverage": "2 exchanges in the cell, which is 1.1 per nm², or 2 for each (1×1) cell of the unreconstructed face", "series": "The coverage changes, through 1, 2, 4 and 6 in the cell.", "method": "Plane-wave PAW DFT in our DFT code, with a smooth cutoff centred on 570 eV, a Γ-centred 2×2 mesh, a dipole correction, and Gaussian smearing of 0.02 eV, extrapolated to zero. Slabs and gases were relaxed in r²SCAN+rVV10. RPBE, rev-vdW-DF2 and HSE06 are single points on the r²SCAN+rVV10 structures and lattice, and of those only rev-vdW-DF2 has dispersion. The cell keeps the untreated lattice, so a modified layer can be strained. Energies have no zero-point, thermal or spin–orbit terms, and none is a barrier. Each slab's energy had a search for lower electronic states, spin-polarised ones included (a lighter one in HSE06). Each gas is the lowest of a few shapes, in each functional's own lowest spin, which needn't be the measured ground state.", "starting_surface": "In₄₈H₁₂O₇₈, over 177.7 Å². The slab was cut from the bulk crystal, with 3 trilayers, of which the lowest is held. Water was split on it, at places that were sought with the learned potential PET-MAD and ranked in r²SCAN+rVV10. Its back has the same ending, which is held too.", "search": "Basin hopping with short anneals, on the learned potentials PET-MAD-XS and PET-MAD-S (1.6), which have no spin, tried 5,492 structures, with the added atoms on the surface, in its bonds and beneath it. The lowest structures with other added elements were also tried here, first on a learned potential. The surface's own atoms could move, but none was added or lost beyond the exchange, which fixes only the net composition. A structure didn't count if a molecule had come off (but for a hydride that hydrogen bonds hold), if two like added atoms had bonded, if one lay among the held atoms, or if it stood over 6 Å above the starting top. DFT calculated 16 of them and relaxed 11, with PET-MAD-S choosing the optimiser's steps. The lowest in this cell needn't be the real surface's form, nor one that it can reach.", "known_errors": "This surface's values haven't been checked against measurements. On elemental metals, r²SCAN+rVV10 overbound 14 measured adatoms by a mean 12% of their bonds (0.41 eV), and RPBE erred by 5%. Against nine measured enthalpies of reactions among main-group gases, the bare electronic energies were off by a mean 2% (0.16 eV) in r²SCAN+rVV10, 8% in RPBE, 5% in rev-vdW-DF2 and 2% in HSE06. Against four of tungsten's fluorides, which also lack spin–orbit coupling, r²SCAN+rVV10 overbound by a mean 7% (0.9 eV). Removal energies haven't been checked against measurements, and aren't etch rates. They can jump by several eV between coverages, with how well the hole heals. Of about 1,600 whose remaining atoms another calculation also reached, a fifth were over 10% lower with the rest in its lowest known form. RPBE's removal energies can be far below the others'. In one test each on Si, TiN and HfO₂, relaxing the slabs in RPBE at its own volume raised them by 1, 5 and 19% (up to 0.65 eV), which closed under a fifth of that difference. A second search, twice as hard and from another seed, ended over 0.05 eV a cell above or below the first in 3 of 78 plain overlayers, and in 33 of 76 rebuilt layers. Those 33 differed by a median 3% of the mean reaction energy (0.04 eV), and four by over 10%. On the same structures and one k-point, VASP differed from our DFT code by a mean 0.7% in both 173 reaction energies (0.01 eV) and 100 removal energies (0.03 eV).", "lowest_structure_in_r²SCAN+rVV10": "The added atoms lie on the surface, and break none of its back bonds.", "reaction_energies_eV (negative is downhill)": [{"reaction": "OH(surface) + HCl(g) → Cl(surface) + H₂O(g)", "mean_from_the_starting_surface": {"r²SCAN+rVV10": -1.03, "RPBE": -0.86, "rev-vdW-DF2": -0.94, "HSE06": -1.03}, "methods_on_its_sign": "they agree", "mean_from_1_to_2_in_the_cell": {"r²SCAN+rVV10": -1.02, "RPBE": -0.85, "rev-vdW-DF2": -0.93, "HSE06": -1.01}}, {"reaction": "OH(surface) + 1/2 Cl₂(g) → Cl(surface) + 1/2 O₂(g) + 1/2 H₂(g)", "mean_from_the_starting_surface": {"r²SCAN+rVV10": 0.49, "RPBE": 0.59, "rev-vdW-DF2": 0.62, "HSE06": 0.61}, "methods_on_its_sign": "they agree"}], "the_modified_layer": {"about": "All in r²SCAN+rVV10, as means over each group. For the surface's own atoms, two numbers are the values before and after the modification. Bonds are judged by distance. A back bond joins two of the starting surface's atoms, other than H and terminal groups, and counts as broken once it's 25% longer or another atom has gone into it. ICOHP (more negative for a stronger covalent bond, and not a bond energy) and the bond order ICOBI come from our DFT code's own, still provisional projection, and compare only between bonds of the same elements. Bader's charges are left out where their basins are in doubt. Löwdin's depend on the projection, and show only trends.", "added_atoms": [{"atoms": "2 Cl, bonded to 2 In", "height_over_those_Å": 1.81, "Bader_charge_e": -0.69, "Löwdin_charge_e": -0.33, "Cl–In": {"length_Å": 2.708, "range_Å": [2.63, 2.79], "ICOHP_eV": -2.75, "ICOBI": 0.38}}], "lowest_and_highest_added_atom_over_the_starting_top_Å": [-0.47, -0.46], "mean_distance_to_the_nearest_like_added_atom_Å": {"Cl": 6.84}, "the_surface's_atoms": [{"atoms": "4 In, bonded to 1 Cl of the added atoms", "rise_Å": -0.03, "Bader_charge_e": [1.97, 1.93], "change_of_Löwdin_charge_e": -0.06, "back_bonds_an_atom": {"before": 6.0, "kept": 5.0, "lost_in_the_exchange": 1.0}, "kept_back_bonds": {"to": "O", "length_Å": [2.204, 2.188], "ICOHP_eV": [-3.42, -3.51], "ICOBI": [0.414, 0.426]}}], "broken_back_bonds_in_the_cell": 0}, "levels_eV": {"about": "The edges are the highest filled and lowest empty levels on the mesh, from the vacuum over the top face. The whole slab's are often states of its untreated back, so the upper half's take only levels with a third or more of their weight above about the starting slab's middle, and can jump by 1 eV or more as a level crosses that share. They are a thin slab's, which may be surface states, and aren't the bulk's ionisation energy or electron affinity.", "edges": {"r²SCAN+rVV10": {"before": {"whole_slab": [-5.77, -4.0], "upper_half": [-5.77, -4.0]}, "after": {"whole_slab": [-6.47, -4.66], "upper_half": [-6.47, -4.66]}}, "HSE06": {"before": {"whole_slab": [-6.43, -3.7], "upper_half": [-6.43, -3.7]}, "after": {"whole_slab": [-7.15, -4.38], "upper_half": [-7.15, -4.38]}}}, "rise_of_the_vacuum_level_over_the_held_atoms'_potential": {"r²SCAN+rVV10": 0.71, "RPBE": 0.69, "rev-vdW-DF2": 0.68, "HSE06": 0.73}}, "other_structures": {"others_that_r²SCAN+rVV10_relaxed_to_within_0.01_to_0.2_eV_a_cell": 3, "some_with_other_sites_or_bonds (which needn't be the next lowest)": [{"r²SCAN+rVV10_energy_above_this_one_eV_a_cell": 0.44, "added_atoms": "2 Cl bonded to 2 In. Broken bonds of the surface's own: 2. New ones: 3."}]}, "structure": {"about": "Relaxed in r²SCAN+rVV10, in Cartesian Å, and without its 89 deepest atoms.", "cell": [[14.324, 0.0, 0.0], [-7.162, 12.405, 0.0], [0.0, 0.0, 30.0]], "added": ["Cl 1.99 11.68 12.18", "Cl -3.95 8.30 12.17"], "others": ["H 2.28 4.80 12.63", "H -0.13 1.96 12.34", "H -5.41 11.48 12.34", "H 5.48 11.35 12.34", "O 2.16 4.80 11.68", "O 0.02 1.96 11.39", "O -5.50 11.43 11.38", "O 5.49 11.46 11.38", "O 3.67 1.85 11.03", "O 6.90 8.30 10.98", "O 10.90 2.27 10.98", "O 5.47 5.25 10.88", "O 8.96 5.02 10.87", "O 7.02 2.11 10.87", "O -1.97 5.03 10.78", "O 3.77 8.16 10.77", "O -1.83 11.60 10.76", "In 7.29 6.28 10.47", "In 8.95 2.92 10.47", "In 1.90 2.95 10.46", "In 5.22 3.18 10.45", "In 10.89 0.18 10.43", "In 8.71 9.34 10.42", "In 3.50 6.07 10.33", "In 7.23 0.01 10.30", "In 10.68 6.25 10.30", "In 0.01 0.01 10.21", "In -3.70 12.35 10.10", "In 5.34 9.42 10.10", "In -1.67 3.05 10.09", "In 2.09 9.12 9.98", "In -1.81 9.66 9.97", "In -0.32 6.03 9.96", "O 0.33 10.21 9.80", "O 1.49 7.00 9.80", "O -1.87 7.59 9.79", "O 9.09 7.48 9.54", "O 9.09 0.78 9.54", "O 0.28 3.95 9.47", "O 3.61 10.67 9.47", "O 3.33 4.09 9.47", "O -3.91 10.20 9.46", "O 1.65 0.99 9.30", "O 7.17 10.50 9.29", "O 12.66 0.94 9.29"]}, "run_times": ["r²SCAN+rVV10 relaxation of the starting surface in our DFT code, with other functionals' single points (138 atoms): 1,488 s on 16 vCPUs (Intel Xeon).", "r²SCAN+rVV10 relaxations of a gas in our DFT code, with other functionals' single points, 5 runs (2 to 3 atoms): 29 to 800 s each on 8 vCPUs (AMD EPYC).", "relaxations with the treatment undone, on the learned potential PET-MAD-S (1.6): 155 s on 16 vCPUs (Intel Xeon).", "HSE06 single points in our DFT code, from r²SCAN+rVV10's states, 2 runs (136 to 138 atoms): 52 to 56 s each on one H200.", "basin hopping on the learned potentials PET-MAD-XS and PET-MAD-S (1.6), 2 runs (136 atoms): 1,733 to 2,894 s each on 16 vCPUs (AMD EPYC, Intel Xeon).", "r²SCAN+rVV10 relaxations of a coverage's candidates in our DFT code, with other functionals' single points (136 atoms): 2,568 s on 16 vCPUs (AMD EPYC).", "relaxations with a learned potential, and not DFT (136 atoms): 1 s on one shared H100.", "a look for atoms to remove, on the learned potential PET-MAD-S (1.6): 1 s on 16 vCPUs (AMD EPYC)."]}